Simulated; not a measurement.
{"formula": "C22H28MnN6O10S2", "space_group": "P-1", "property": "Bader charges", "method": {"name": "r²SCAN+rVV10, with Bader's analysis of the density", "program": "our DFT code", "known_error": "In our tests on over 100 crystals, our DFT code's and VASP's mean charges of an element differed by 0.01 e in the median, and by about 0.3 e at most, in perchlorates, where our DFT code's match a calculation with all the electrons."}, "notes": ["Sites are numbered by element in the order of the structure's list, and are given only where an element's atoms differ by 0.05 e or more.", "A Bader charge is not an oxidation state: in a salt it's usually smaller, and in an alloy it also counts how the atoms share the space.", "Our own script averages the atoms' charges, and gives any maximum of the density on a bond between two like atoms of a non-metal or metalloid to those atoms.", "The remaining notes are on the crystal's structure and ground state.", "Without a U, the gap in r²SCAN+rVV10 of a compound with moments on an open d shell can be several times too narrow.", "r²SCAN+rVV10 can choose the wrong magnetic order, or give one to a crystal that really has none."], "caution": "The crystal's structure or ground state is in some doubt; see the notes after the results.", "structure": {"cell": {"a": 8.19, "b": 9.073, "c": 9.331, "alpha": 87.88, "beta": 77.31, "gamma": 78.54}, "sites": [["N", "2i", 0.0756, 0.7511, 0.0213], ["N", "2i", 0.2786, 0.6381, 0.387], ["N", "2i", 0.5024, 0.5604, 0.7296], ["H", "2i", 0.0107, 0.4646, 0.2522], ["H", "2i", 0.0728, 0.2257, 0.3543], ["H", "2i", 0.1053, 0.2649, 0.7898], ["H", "2i", 0.1128, 0.7165, 0.5439], ["H", "2i", 0.085, 0.908, 0.7085], ["H", "2i", 0.2319, 0.9814, 0.742], ["H", "2i", 0.267, 0.3344, 0.0797], ["H", "2i", 0.2677, 0.7452, 0.836], ["H", "2i", 0.2831, 0.065, 0.1082], ["H", "2i", 0.2712, 0.8485, 0.2937], ["H", "2i", 0.3483, 0.0036, 0.9395], ["H", "2i", 0.3976, 0.1215, 0.5425], ["H", "2i", 0.4732, 0.2327, 0.906], ["H", "2i", 0.4425, 0.7833, 0.5517], ["Mn", "1a", 0, 0, 0], ["C", "2i", 0.0058, 0.6735, 0.1355], ["C", "2i", 0.0714, 0.5239, 0.1592], ["C", "2i", 0.2145, 0.4509, 0.0607], ["C", "2i", 0.2131, 0.6805, 0.9269], ["C", "2i", 0.2881, 0.5303, 0.941], ["C", "2i", 0.3393, 0.7323, 0.2852], ["C", "2i", 0.3624, 0.4947, 0.373], ["C", "2i", 0.4243, 0.126, 0.3082], ["C", "2i", 0.4399, 0.4646, 0.83], ["C", "2i", 0.4287, 0.1989, 0.4521], ["C", "2i", 0.5184, 0.3131, 0.8264], ["O", "2i", 0.0498, 0.7592, 0.6403], ["O", "2i", 0.107, 0.9923, 0.7628], ["O", "2i", 0.2556, 0.0136, 0.0271], ["O", "2i", 0.2908, 0.155, 0.2592], ["O", "2i", 0.4425, 0.966, 0.7496], ["S", "2i", 0.278, 0.3716, 0.5054]], "relaxed_in": "r²SCAN+rVV10", "starting_structure": "a measured one from the Crystallography Open Database"}, "values": {"mean_charges_e": {"N": -1.32, "H": 0.33, "Mn": 1.57, "C": 0.44, "O": -1.29, "S": 0.14}, "charges_of_unlike_sites_e": {"N1": -1.37, "N2": -1.3, "N3": -1.29, "H1": 0.12, "H2": 0.63, "H3": 0.09, "H4": 0.62, "H5": 0.65, "H6": 0.63, "H7": 0.1, "H8": 0.11, "H9": 0.65, "H10": 0.1, "H11": 0.63, "H12": 0.1, "H13": 0.08, "H14": 0.08, "C1": 0.53, "C2": -0.01, "C3": -0.04, "C4": 0.58, "C5": -0.01, "C6": 0.56, "C7": 1.06, "C8": 1.77, "C9": 0.56, "C10": -0.13, "C11": -0.01}, "mean_basin_volumes_Å3": {"N": 14.5, "H": 4.2, "Mn": 10.3, "C": 8.9, "O": 18.0, "S": 26.5}}, "ground_state": {"method": "r²SCAN+rVV10", "program": "our DFT code", "energy_above_hull_meV_per_atom": 178, "magnetic_order": "ferromagnetic", "kind_of_order_is_decided_in_this_method": false}, "notes_on_the_results": {"notes": ["The basins leave out 3% of the cell, where the density is under 0.001 electrons per bohr³.", "The remaining notes are on the crystal's structure and ground state.", "Its volume ends 5% smaller than in the measured structure from which it began. The calculation leaves out thermal and zero-point expansion.", "The magnetic order is undecided, since the lowest states are too close to rank with confidence. The spins lie 8.2 Å or more apart and hardly couple, so they would be paramagnetic at all but the lowest temperatures."]}, "run_times": {"this_property": ["Our DFT code, r²SCAN+rVV10 single point with Bader charges (69 atoms, 80 k-points, spin-polarised): 4.4 min on 16 vCPUs (Intel Xeon)."]}}